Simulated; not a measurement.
{"formula": "Cu2ZnGeSe4", "space_group": "I-42m", "property": "relaxed structure and ground state", "method": {"name": "r²SCANh", "program": "dft", "in_general": "The crystal is relaxed with density functional theory in a plane-wave PAW code, using r²SCANh, a hybrid of r²SCAN with a tenth of exact exchange, with spin. DFT starts from a learned potential's guess (PET-MAD or PET-OMat) where that lies near the starting structure, and from the starting structure too where the guess goes far. A few collinear magnetic orders are tried wherever a moment survives, and the relaxation keeps the starting symmetry unless such an order lowers it. All this is at 0 K, for perfectly ordered crystals, without zero-point energy, spin–orbit coupling, a Hubbard U or long-range dispersion forces. Here r²SCAN relaxes each crystal first and searches its magnetic orders. r²SCANh then relaxes it again on a coarser k-mesh, and its energy is corrected to the usual mesh by the change that r²SCAN shows between the two. That leaves an error of about 2 meV per atom in an insulator, and up to 20 in a metal. Where both functionals give a crystal no moments and a gap of over 0.15 eV, and r²SCAN shows that the coarser mesh displaces its structure, that is corrected in the same way."}, "values": {"volume_Å3_per_atom": 21.72, "density_g_per_cm3": 5.55, "formation_energy_eV_per_atom": -0.484, "band_gap_eV": 0.75, "least_direct_gap_eV": 0.75, "magnetic_order": "none"}, "structure": {"cell": {"a": 5.573, "c": 11.189}, "sites": [["Cu", "4d", 0, 0.5, 0.25], ["Zn", "2a", 0, 0, 0], ["Ge", "2b", 0, 0, 0.5], ["Se", "8i", 0.2434, 0.2434, 0.3721]], "relaxed_in": "r²SCANh", "starting_structure": "a calculated one from the Materials Project", "before_relaxation": {"space_group": "I-42m", "cell": {"a": 5.653, "c": 11.291}, "sites": [["Cu", "4d", 0, 0.5, 0.25], ["Zn", "2a", 0, 0, 0], ["Ge", "2b", 0, 0, 0.5], ["Se", "8i", 0.2456, 0.2456, 0.3699]]}}, "notes_on_the_results": {"notes": ["Relaxed Cu₂ZnGeSe₄: space group I-42m, 8 atoms in the primitive cell, 21.72 Å³ per atom, 5.55 g/cm³", "Neighbours: Cu has 4 Se at 2.40 Å [CuSe₄ tetrahedron]. Zn has 4 Se at 2.48 Å [ZnSe₄ tetrahedron]. Ge has 4 Se at 2.39 Å [GeSe₄ tetrahedron]. Se has 1 Ge at 2.39 Å, 2 Cu at 2.40 Å and 1 Zn at 2.48 Å. The shortest Cu–Cu distance is 3.94 Å, Zn–Ge 3.94 Å, Cu–Zn 3.95 Å and Cu–Ge 3.95 Å.", "Formation energy: −0.484 eV per atom, from fcc Cu (space group Fm-3m), hcp Zn (space group P6_3/mmc), Ge (space group Fd-3m) and trigonal Se (space group P3_121).", "Magnetism: no moments. No lower state with moments came from a search in r²SCAN, or from a start with high spins in r²SCANh.", "r²SCAN had relaxed the crystal to 21.77 Å³ per atom.", "Band gap (r²SCANh): 0.75 eV, direct, at Γ. On this structure r²SCAN's gap is 0.16 eV, and direct."]}, "run_times": {"this_calculation": ["r²SCAN single point, 7 runs (8 atoms): from 7 s (200 k-points, light settings) to 23 s (600 k-points) on 4 vCPUs, summing to 93 s.", "r²SCAN relaxation (8 atoms, 245 k-points, 4 steps): 13 s on 4 vCPUs (AMD EPYC).", "r²SCANh single point, 3 runs (8 atoms): from 27 s (5×5×5 k-mesh) to 49 s (75 k-points, spin-polarised) on 16 vCPUs (AMD EPYC), summing to 2.0 min.", "r²SCANh single point, 3 runs (8 atoms): from 43 s (5×5×5 k-mesh) to 3.0 min (75 k-points, spin-polarised) on 16 vCPUs, summing to 4.9 min.", "PBEsol+U single point (8 atoms, 16 k-points, spin-polarised): 7 s on 4 vCPUs (Intel Xeon 6975P-C).", "r²SCANh relaxation (8 atoms, 75 k-points, 3 steps): 94 s on 16 vCPUs (Intel Xeon).", "r²SCAN single point with band energies, 3 runs (8 atoms, 147 k-points): from 9 s (bands at 3 k-points) to 18 s (bands at 90 k-points) on 4 vCPUs (AMD EPYC), summing to 36 s.", "r²SCANh single point with band energies, 2 runs (8 atoms, 5×5×5 k-mesh): 49 s (bands at 3 k-points) and 91 s (bands at 1 k-point) on 16 vCPUs.", "Together these used 3.1 vCPU-hours."]}}